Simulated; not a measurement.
{"formula": "RuRh2", "space_group": "C2/m", "property": "band gap", "method": {"name": "HSE06, without phonons or spin–orbit coupling", "program": "dft", "known_error": "In our tests HSE06 closed several narrow gaps, of up to 0.3 eV, and an optical one of 0.75 eV. A zero can also be false where the real crystal has a lower symmetry."}, "caution": "The crystal's structure or ground state is in some doubt; see the notes after the results.", "structure": {"cell": {"a": 9.807, "b": 2.703, "c": 6.376, "beta": 104.13}, "sites": [["Ru", "4i", 0.1974, 0, 0.1376], ["Rh", "4i", 0.1414, 0, 0.5322], ["Rh", "4i", 0.4721, 0, 0.1899]], "relaxed_in": "r²SCAN", "starting_structure": "a calculated one from the Alexandria database"}, "values": {"band_gap_eV": 0.0}, "ground_state": {"method": "r²SCAN", "program": "dft", "energy_above_hull_meV_per_atom": 25, "band_gap_eV": 0.0, "magnetic_order": "none"}, "notes_on_the_results": {"notes": ["The remaining notes are on the crystal's structure and ground state.", "Another structure of this formula, one from Alexandria in space group I4/mmm, lies 16 meV per atom below the crystal."]}, "run_times": {"this_property": ["HSE06 single point with band energies (6 atoms, 225 k-points, bands at 13 k-points): 29 s on 16 vCPUs (Intel Xeon)."]}}